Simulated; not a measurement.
{"formula": "As2Te2Se", "space_group": "R-3m", "property": "Raman spectrum", "method": {"name": "harmonic modes at Γ, from force constants by displacements in r²SCAN+rVV10, and Born charges and Raman tensors by perturbation theory in r²SCAN, with Placzek's formula for a powder's areas at 532 nm and 300 K, off resonance", "program": "The DFT code, with our own scripts for the modes, their symmetries and their areas", "known_error": "In our tests on 40 insulators, half of 110 measured Raman lines were met within 1.4%, and nine in ten within 7%."}, "notes": ["Strongest means of largest area. Widths aren't calculated, and a narrow line may stand taller.", "Only a few kinds of bond are examined in naming a mode's motion, so it may also stretch others.", "The values leave out spin–orbit coupling.", "The remaining notes are on the crystal's structure and ground state.", "Without spin–orbit coupling, a narrow gap in r²SCAN+rVV10 of a compound of Sb, Te, Hg or Tl can be too wide as well as too narrow.", "With spin–orbit coupling a gap in r²SCAN+rVV10 is usually too narrow, so it needn't be nearer the real one than the gap without."], "caution": "Some of these results are doubtful; see the notes after them.", "values": {"lines_allowed_by_symmetry": 4, "strongest_line_cm-1": null, "strongest_line_percent_of_area": null, "strongest_line_efficiency_1e-9_per_cm_per_sr": null, "total_efficiency_1e-9_per_cm_per_sr": null, "lines": [{"frequency_cm-1": 51, "symmetry": "Eg", "area_percent_of_strongest": null, "kinetic_energy_and_motion": "Te 54%, As 46%"}, {"frequency_cm-1": 81, "symmetry": "A1g", "area_percent_of_strongest": null, "kinetic_energy_and_motion": "Te 74%, As 26%"}, {"frequency_cm-1": 141, "symmetry": "Eg", "area_percent_of_strongest": null, "kinetic_energy_and_motion": "As 54%, Te 46%; stretches As–Te"}, {"frequency_cm-1": 224, "symmetry": "A1g", "area_percent_of_strongest": null, "kinetic_energy_and_motion": "As 74%, Te 26%; stretches As–Te"}], "optical_modes_by_where_symmetry_allows_them": {"Raman": "2A1g + 2Eg", "infrared": "2A2u + 2Eu"}, "mean_electronic_permittivity": 33.92}, "structure": {"cell": {"a": 3.954, "c": 29.543}, "sites": [["As", "6c", 0, 0, 0.3898], ["Te", "6c", 0, 0, 0.2221], ["Se", "3a", 0, 0, 0]], "relaxed_in": "r²SCAN+rVV10", "starting_structure": "a calculated one, made by putting other elements into a structure from the Materials Project or the Crystallography Open Database and relaxing it with the learned potential PET-OMat"}, "ground_state": {"method": "r²SCAN+rVV10", "program": "dft", "energy_above_hull_meV_per_atom": 2, "magnetic_order": "none"}, "notes_on_the_results": {"notes": ["In r²SCAN+rVV10 the least direct gap is only 0.66 eV, under our limit of 0.7 eV, below which a response of third order depends strongly on the gap, and may not be converged. So the lines' areas are unsettled, and nothing that rests on them counts as a value.", "By the unsettled areas, the line of largest area, at 141 cm⁻¹ and of symmetry Eg, has an efficiency of 1814148 × 10⁻⁹ per cm and steradian, and 64% of the area of all the lines. Together, they have 2829315 × 10⁻⁹ per cm and steradian.", "With a least direct gap of only 0.66 eV in r²SCAN+rVV10, the Raman strengths are rough, and in our test a gap of 1.2 eV gave ZnO the wrong strongest line. They grow fast as a gap narrows, so any error in the gap shows in them, and a laser of 2.33 eV that is near the real gap, or above it, gives other strengths, by resonance.", "A separate calculation of its harmonic spectrum, by frozen waves, found no imaginary mode at its own wavevectors."]}, "run_times": {"this_property": ["r²SCAN+rVV10 finite-difference Γ-point phonons with their ground state (5 atoms, 392 k-points): 75 s on 4 vCPUs (Intel Xeon 6975P-C).", "r²SCAN+rVV10 finite-difference Γ-point phonons with their ground state (5 atoms, 1,250 k-points): 60 s on 16 vCPUs (AMD EPYC).", "r²SCAN DFPT permittivity and Born charges with their ground state (5 atoms, 392 k-points, further k-points of its own for the field's response): 49 s on 16 vCPUs (AMD EPYC).", "r²SCAN DFPT Raman tensors and χ⁽²⁾ with their ground state (5 atoms, 6×6×6 k-mesh, 14×14×14 k-mesh for the density and further k-points of its own for the field's response): 23 min on 16 vCPUs (Intel Xeon).", "Together these used 6.7 vCPU-hours."]}}